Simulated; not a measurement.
{"formula": "BaAg2SiSe2S2", "space_group": "C2", "property": "lattice thermal conductivity", "of": {"temperature_K": 300}, "method": {"name": "the phonons' Boltzmann equation with three-phonon, four-phonon and isotope scattering, and wave-like tunnelling between branches, on forces from r²SCAN+rVV10", "program": "The DFT code, phono3py 4.13 and FourPhonon 1.3, with our own scripts for the force constants", "known_error": "In our tests near 300 K, some in PBEsol, crystals that were too anharmonic for this method or had imaginary modes came out at 0.3 to 4 times the measured value."}, "notes": ["Se and S are ordered here on sites with like surroundings, over which a real sample may mix them at random. The conductivity is the ordered model's. Scattering by disorder is left out, so the disordered alloy's may be several times lower, above all where it mixes unlike masses.", "An element's sites are numbered in the order in which the structure lists them.", "Wavevectors q are in the reciprocal axes of the conventional cell.", "The remaining notes are on the crystal's structure and ground state.", "r²SCAN+rVV10 puts Cu's and Ag's filled d levels too high, so such a compound's gap is typically 0.6 to 1.1 eV too narrow, and can close."], "caution": "Some of these results are doubtful; see the notes after them.", "structure": {"cell": {"a": 9.661, "b": 8.041, "c": 6.851, "beta": 133.25}, "sites": [["Ag", "2a", 0, 0, 0], ["Ag", "2a", 0, 0.3857, 0], ["Ba", "2b", 0, 0.6792, 0.5], ["Si", "2b", 0, 0.1685, 0.5], ["Se", "4c", 0.1927, 0.3303, 0.8757], ["S", "4c", 0.18, 0.0226, 0.4933]], "relaxed_in": "r²SCAN+rVV10", "starting_structure": "a calculated one from the Open Quantum Materials Database"}, "values": {"conductivity_W_per_m_K": null}, "ground_state": {"method": "r²SCAN+rVV10", "program": "dft", "energy_above_hull_meV_per_atom": 12, "magnetic_order": "none"}, "notes_on_the_results": {"notes": ["The conductivity isn't settled, since at 300 K the calculated widths of its phonons are on average 12.4% of their frequencies, and we trust this perturbation theory only up to 8%. Without four-phonon scattering, whose calculated rates are unsure once they are so high, the mean width would be 4.8%. The fitted force constants give no imaginary phonon.", "The solution itself came to 0.52 W/(m K), as a mean over directions. That and the figures below may be far off, and count as no values. In our tests, crystals that were too anharmonic mostly came out at 0.4 to 0.9 times their measured conductivities, but CuI at 4 times. The force constants were fitted to the forces in 178 randomly displaced supercells, with Born charges found by perturbation theory with r²SCAN.", "By direction, the solution came to 0.51 W/(m K) along a, 0.44 along b and 0.69 along c, and its principal values are 0.42, 0.44 and 0.69. The lowest lies 8° from the normal to b and c.", "The heat capacity is 1.58 MJ/(m³ K). In displacements as large as classical thermal motion's, the cubic forces are 20% of the harmonic ones. The strongest bonds set that figure, which says little of a loosely held atom. Over all the modes, most of which carry little heat, the phonons' widths are on average 12.4% of their frequencies, and would be 4.8% without four-phonon scattering. Four-phonon collisions make 29% of the scattering of those that carry the heat.", "Half of the heat is carried by phonons below 28 cm⁻¹, and nine tenths below 135, in a spectrum that reaches 538 and whose widest gap runs from 313 to 405. Half is carried by free paths of over 4.8 nm, in modes that hold 0.85% of the heat capacity. Half is carried by phonons that are faster than 1.6 km/s, and half by those that live longer than 2.8 ps. These medians follow whichever modes still carry the heat, so more scattering can raise them.", "By frequency, in steps of 20 cm⁻¹ from zero, the shares of the heat are 31, 26, 8, 12, 7, 5, 2, 3, 0 and 1%, with 5% above 200. By branch, counted from the lowest at each wavevector, the first 6 carry 18, 29, 10, 1, 3 and 5%, and the other 18 together 34%.", "These are the 8 modes with the largest shares of the heat on this mesh of 1,386 wavevectors, each with its number of equivalent wavevectors, its frequency, speed and lifetime, and their joint share: branch 2 at q = (0, 1/9, 0), ×2, 9 cm⁻¹, 1.8 km/s, 71 ps, 3.4%; branch 3 at q = (1/7, 0, −1/11), ×2, 22 cm⁻¹, 4.2 km/s, 10 ps, 2.7%; branch 2 at q = (0, 0, 1/11), ×2, 12 cm⁻¹, 1.9 km/s, 35 ps, 2.5%; branch 2 at q = (0, 1/9, 1/11), ×4, 15 cm⁻¹, 1.9 km/s, 24 ps, 2.5%; branch 2 at q = (1/7, 1/9, −1/11), ×4, 13 cm⁻¹, 1.9 km/s, 26 ps, 2.5%; branch 2 at q = (1/7, 0, −1/11), ×2, 9 cm⁻¹, 1.8 km/s, 39 ps, 1.9%; branch 2 at q = (1/7, 1/9, 0), ×4, 17 cm⁻¹, 2.0 km/s, 15 ps, 1.6%; branch 1 at q = (1/7, 1/9, −1/11), ×4, 12 cm⁻¹, 1.8 km/s, 16 ps, 1.5%. The modes nearest Γ also stand for the longer waves that the mesh misses, so their shares, and those of the lowest frequencies, depend on the mesh. The four-phonon rates are sampled at random, so the lifetime and share of a mode that is scattered mostly that way can be far off.", "It would be 49% higher without four-phonon scattering, 1% higher with one isotope of each element, and the same by relaxation times, which treat every collision as resisting the flow. Tunnelling between modes gives 34% of it, or 0.17 W/(m K), which is left out of the shares of the heat above. Our own correction for the longest sound waves, which phono3py's mesh samples poorly, gives 8% of the conductivity. In grains of 100 nm, whose walls scatter every phonon, it is 0.47 W/(m K), or 90% as much. That includes 0.17 W/(m K) of tunnelling, which was calculated again with the walls' scattering added to the modes' widths. Of the heat in those grains, tunnelling aside, half is carried below 41 cm⁻¹ and nine tenths below 142, and the lowest three branches carry 50%. With tunnelling, the conductivity within such a grain is 0.47 W/(m K) along a, 0.38 along b and 0.63 along c. Tunnelling isn't calculated again for the mean values without four-phonon scattering and with one isotope of each element, but is held at 0.17 W/(m K).", "By the fitted force constants, the lowest optical mode at Γ is 39 cm⁻¹, with 56% of its kinetic energy on Ag (52% on Ag2), 24% on Ba and 18% on Se; and the lowest mode of the waves that double the cell, at q = (1, 0, 1/2), is 29 cm⁻¹, with 75% of its kinetic energy on Ag (57% on Ag2 and 19% on Ag1) and 17% on Se. Under 40 cm⁻¹ the fit can be off by tens of cm⁻¹, and can hide a weak instability. A mode can be low because its atoms are heavy, so these shares needn't show which atom is held most loosely.", "At 300 K its phonons are strongly damped. Heat then also shifts their frequencies, which is left out, and can change the value by a third or more.", "A separate calculation of its harmonic spectrum, by frozen waves, found no imaginary mode at its own wavevectors."]}, "run_times": {"this_property": ["Drawing of randomly displaced supercells: 1 s on 4 vCPUs (AMD EPYC).", "r²SCAN+rVV10 single point, 144 runs: from 7 s (32 atoms, 2×2×2 k-mesh) to 19 s (40 atoms, 12 k-points) on 16 vCPUs (AMD EPYC), summing to 27 min.", "r²SCAN+rVV10 single point, 38 runs (24 atoms): from 14 s (9 k-points) to 20 s (12 k-points) on 4 vCPUs (AMD EPYC), summing to 11 min.", "r²SCAN DFPT permittivity and Born charges with their ground state (8 atoms, 5×5×5 k-mesh, further k-points of its own for the field's response): 38 s on 16 vCPUs (AMD EPYC).", "phono3py and FourPhonon, phonon Boltzmann transport with three-phonon scattering and randomly sampled four-phonon processes, after a fit of force constants to given forces (8 atoms, 1,386 three-phonon q-points): 5.6 min on 16 vCPUs (AMD EPYC).", "Together these used 9.6 vCPU-hours."]}}